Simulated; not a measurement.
{"formula": "Y2CoSb", "space_group": "P2_1/m", "property": "magnetic ordering temperature, exchange couplings and magnons", "method": {"name": "r²SCAN linear response, with a classical Monte Carlo", "program": "The DFT code and UppASD 6.0.2"}, "notes": ["The spins are turned slightly, with all the electrons free to relax, and the energy is mapped on E = −Σ J e·e over pairs of unit vectors, so a positive J favours parallel spins.", "The model leaves out anisotropy, which can hold a collinear order against a small gain.", "The Curie–Weiss temperature is much rougher than an ordering temperature, and can have the wrong sign where couplings compete.", "A coupling's neighbours are the number of such pairs that an atom of its first site has, on average.", "An element's sites are numbered as they come in the structure.", "The values leave out spin–orbit coupling.", "The remaining notes are on the crystal's structure and ground state.", "r²SCAN puts the magnetic metals Cr, Fe and Co too low in energy beside many of their compounds, so one that has been made can seem unstable, most of all where that element is among its competing phases.", "r²SCAN can give a metal moments that are too large, or that the real one lacks, and can choose the wrong order."], "caution": "Some of these results are doubtful; see the notes after them.", "values": {"neel_temperature_K": null, "mean_field_temperature_K": null, "curie_weiss_temperature_K": 190, "model_keeps_the_order": false, "magnon_bandwidth_meV": null, "mean_spins_by_hirshfeld_partitioning_μB": {"Co": 1.43}, "chief_couplings": [{"pair": "Co–Co", "distance_Å": 4.07, "neighbours": 2, "spins": "parallel", "J_meV": 41.8}, {"pair": "Co–Co", "distance_Å": 4.83, "neighbours": 2, "spins": "opposed", "J_meV": -5.9}, {"pair": "Co–Co", "distance_Å": 4.97, "neighbours": 2, "spins": "parallel", "J_meV": 1.8}, {"pair": "Co–Co", "distance_Å": 5.14, "neighbours": 2, "spins": "parallel", "J_meV": 2.8}, {"pair": "Co–Co", "distance_Å": 6.03, "neighbours": 2, "spins": "opposed", "J_meV": -2.3}, {"pair": "Co–Co", "distance_Å": 8.14, "neighbours": 2, "spins": "parallel", "J_meV": -4.8}]}, "structure": {"cell": {"a": 6.025, "b": 4.07, "c": 8.415, "beta": 109.21}, "sites": [["Y", "2e", 0.1793, 0.25, 0.4095], ["Y", "2e", 0.738, 0.25, 0.9475], ["Co", "2e", 0.13, 0.25, 0.7856], ["Sb", "2e", 0.6253, 0.25, 0.2901]], "relaxed_in": "r²SCAN", "starting_structure": "a calculated one from the Alexandria database"}, "ground_state": {"method": "r²SCAN", "program": "dft", "energy_above_hull_meV_per_atom": 126, "magnetic_order": "antiferromagnetic"}, "notes_on_the_results": {"notes": ["In this calculation it is a metal. The moments on Y1 (0.42 μB) and Y2 (0.27 μB) count as induced, and not as spins. Induced moments are by Hirshfeld's partitioning. The spins of Co are given the atoms' own moments, by Hirshfeld's partitioning, since the DFT code's figure for the moment that turns with each is much smaller, or of the other sign. The magnons depend on that choice, and are rough.", "All of one atom's couplings add up to: Co +104 meV. In such a sum each counts as positive where it favours this order. The model fades them out between 12 and 24 Å, and each sum is of the faded ones, though the chief couplings are given whole. In the model, parallel spins lie 27 meV per spin above this order, with the structure held.", "Cooled in UppASD, the model ends in a spiral or canted state, 3.6 meV per spin below this order. That gain is 6.6% of the cooled state's energy. In that state the Co–Co pairs at 8.59 Å that are parallel in this order have a mean cosine of 0.00, and the Co–Co pairs at 13.25 Å that are parallel in this order have a mean cosine of −0.57.", "In a classical Monte Carlo (UppASD) the cooled state orders at 243 K, against 429 K in mean field. Since that state isn't the collinear order that was calculated, neither of its temperatures is given as a value. Couplings from small turns may not hold so far from the calculated order, so they suggest only that turning some spins would lower it.", "The response is on a k-mesh of 252 points, with a smearing of 0.1 eV.", "A metal's distant couplings converge slowly. In our test on 142 metals of up to 16 atoms, by the force theorem, a k-mesh 1.5 times as fine, with the couplings faded out by 36 Å, changed the mean-field temperature by a median 1%. It changed those stiffnesses and magnon speeds that we would give as values by a median 3%, and one in ten by over 14%, and it reversed the order's stability against small turns in 9 of the metals."]}, "run_times": {"this_property": ["r²SCAN single point (16 atoms, 48 k-points, spin-polarised, light settings): 9 s on 16 vCPUs (AMD EPYC).", "r²SCAN single point with exchange couplings (16 atoms, 252 k-points, spin-polarised): 25 min on 60 vCPUs (Intel Xeon).", "UppASD, classical Heisenberg Monte Carlo temperature scan with the model's ground state (4 spins and 1,180 couplings per cell, supercells of some thousands of spins): 24 min on 2 vCPUs (AMD EPYC).", "Together these used 26 vCPU-hours."]}}